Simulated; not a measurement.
{"formula": "Al4SiO8", "space_group": "C2/m", "property": "point defect", "of": {"defect": "interstitial H"}, "method": {"name": "r²SCAN supercell at one k-point, searched from several starting structures in PBEsol, corrected for its size, and set against HSE06's band edges", "program": "VASP 6.6.1, with our DFT code for the band edges and the permittivity, and pydefect 0.10.1 for the correction", "known_error": "Hydrogen's levels were 0.07 eV from measured ones on average in eight semiconductors, though in wide gaps it came out deep where a shallow state is also seen; formation energies were 0.5 eV off for Schottky and Frenkel pairs, nearly all in halides, and a like calculation of neutral oxygen vacancies was 0.8 eV off."}, "notes": ["Charges from +1 to −1 were calculated, in a supercell of 104 atoms whose images lie 10.7 Å apart. There, at one mean-value k-point, away from Γ, VASP relaxed eleven defect structures with PBEsol, and then, with r²SCAN, the best at each charge that the defect held. A relaxation stops, often at its first step in the second functional, once it is predicted to gain under 4 meV more in the first or 8 meV in the second, and that gain is counted. One that runs out of steps may have up to 50 meV left. The size correction (after Kumagai and Oba) uses a static permittivity of 7.1 to 10.0 by axis.", "Only its likeliest places were calculated, so a lower one may have been missed. Only the nearest neighbours are listed, so longer bonds may be left out. HSE06 often makes so wide a gap too narrow, by a few tenths of an eV or, in the widest, by over 2 eV, so levels may lie further from one edge or both than is given, and one just inside the true gap may be missed. The edges' error also passes into the formation energies of charged states, and of those with a shallow or localised carrier.", "The remaining notes are on the crystal's structure and ground state.", "The gap in r²SCAN is typically 20 to 30% too narrow, by our tests."], "structure": {"cell": {"a": 11.779, "b": 2.854, "c": 9.036, "beta": 125.56}, "sites": [["Al", "4i", 0.2415, 0, 0.6399], ["Al", "4i", 0.4611, 0, 0.2804], ["Si", "2a", 0, 0, 0], ["O", "4i", 0.1116, 0, 0.6974], ["O", "4i", 0.1577, 0, 0.2116], ["O", "4i", 0.3558, 0, 0.5391], ["O", "4i", 0.4427, 0, 0.0728]], "relaxed_in": "r²SCAN", "starting_structure": "a calculated one from the Open Quantum Materials Database"}, "values": {"host_band_gap_eV": 6.63, "stable_charges": [1, -1], "transition_levels": [{"charges": "+1/-1", "above_valence_band_eV": 4.19, "below_conduction_band_eV": 2.44}], "formation_energy_with_fermi_level_at_valence_band_top_eV": {"+1": -1.72, "0": 3.28, "-1": 6.66}, "formation_energy_with_fermi_level_in_mid_gap_eV": 1.6, "growth_for_these_energies": {"favours_the_defect": "most", "chemical_potentials_from_elements_at_0_K_eV": {"H": -0.71}, "in_equilibrium_with": ["H₂ gas at 1000 K and 1 bar"]}}, "ground_state": {"method": "r²SCAN", "program": "our DFT code", "energy_above_hull_meV_per_atom": 61, "magnetic_order": "none"}, "notes_on_the_results": {"notes": ["Aligned by the mean electrostatic potential, HSE06's valence-band top lies 0.94 eV below r²SCAN's, and its conduction-band bottom 0.15 eV above r²SCAN's, whose gap is 5.54 eV with the supercell's settings. Unless it is said below, a deep level stays put while those edges move, so its depth changes by that edge's shift.", "The level (+1/−1) takes more than one electron at once (negative U), and there the charge 0 lies 0.81 eV higher.", "At a charge of +1, it has 1 O at 0.98 Å. At a charge of −1, it has 1 Al at 1.51 Å, and one Al atom has moved 1.1 Å towards it.", "H₂ is taken as no richer than at 1000 K and 1 bar, and all else is at 0 K. Steam and hydrogen's other gaseous compounds are counted only as solids at 0 K, so in a crystal that hydrogen reduces easily the true formation energy is higher. With the Fermi level less than 1.72 eV above the valence-band top its energy is below zero, so it would form until it had pushed the Fermi level back."]}, "run_times": {"this_property": ["Our DFT code, r²SCAN single point (13 atoms, 80 k-points): 5 s on 4 vCPUs (Intel Xeon 6975P-C).", "Our DFT code, HSE06 single point with band energies (13 atoms, 48 k-points, bands at 1 k-point): 3.9 min on 16 vCPUs (AMD EPYC).", "Our DFT code, r²SCAN single point with band energies (13 atoms, 144 k-points, bands at 4 k-points): 7 s on 4 vCPUs (AMD EPYC).", "Our DFT code, r²SCAN DFPT Γ-point phonons, permittivity and Born charges with their ground state (13 atoms, 80 k-points, further k-points of its own for the field's response): 16 s on 16 vCPUs (AMD EPYC).", "pydefect, finite-size charge corrections, 11 runs: 2 to 3 s each on 4 vCPUs, summing to 28 s.", "Its runs, timed or not, include those on the perfect crystal, and any on an element, but not those behind its hull of competing phases."]}}